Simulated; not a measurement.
{"property": "core-level binding energies and their shifts (XPS)", "surface": "Si(110), with one H on each top Si atom", "species": "N2O (nitrous oxide), after a reaction on the surface. It is split into N2 (with no bond to the surface) and O (bonded to the surface's Si). Within the adsorbate 1 N–O bond opened. Within the slab 1 Si–Si bond opened.", "structure_from": "r²SCAN+rVV10 in our DFT code relaxed it, after a search with a learned potential. That search was for the whole adsorbate and met this product on the way, so other products may lie lower, and the barrier to it wasn't calculated. In that functional it lies at -3.97 eV from the clean slab and the free adsorbate.", "series": ["Core levels of the products of the adsorption of oxidants on Si(110), with one H on each top Si atom, changing the oxidant", "Core levels of the products of the adsorption of N2O on H-ended Si, changing the face"], "slab": "The slab was cut from the bulk crystal, with 5 atomic layers and an H-capped back. The lowest layer and its H are held. Here its cell has 60 Si, 24 H, 2 N and O in all, on 1.25 nm², which makes 0.80 of the added species per nm².", "definition": "A binding energy is the energy that takes one electron out of that atom's core shell, with the other electrons relaxed and the nuclei held, as in the main line of an X-ray photoelectron spectrum (XPS). It counts from the clean face's vacuum level, with the substrate's own lines held where they are on the clean face, as spectra are aligned in practice. A measured spectrum counts from the sample's Fermi level, and so lies several eV lower, so it's the distances between the lines here, the substrate's included, that compare with one. A shift is this line less the other, so that a positive one is a higher binding energy. Its initial-state part is the change in the depth of the shell's Kohn–Sham level without a hole, and its final-state part is the rest, which is negative where the hole is better screened. Satellites, multiplets and vibrations are left out.", "method": "Plane-wave PAW DFT in VASP 6.6.1, in r²SCAN, HSE06 and PBEsol, all on that one structure, with a cutoff of 450 eV, real-space projectors, Gaussian smearing of 0.05 eV, a shifted 2×2 mesh, and the Coulomb kernel cut off across the vacuum. The PAW files are Si_GW, H, N_GW and O. Each energy is the difference of two self-consistent total energies, with and without the hole (ΔSCF). The hole is spherical and has no spin, and the rest of the core is frozen. The runs have no spin. The electron leaves the slab. Our own classical correction turns the thin slab, with a hole in every cell, into a thick solid with one hole. It treats the hole as a charge in a layered dielectric (after Komsa and Pasquarello, Phys. Rev. Lett. 110, 095505, 2013), whose permittivity is the slab's own answer to a field in r²SCAN. With a hole the bands' fillings are held, with few or no empty bands, so VASP's warnings of too few bands and of their order are expected. The energy is minimised until a step gains under 3 meV, or for at most 16 steps (twice, if those still gain over 30), in PBEsol from the ground state's orbitals, and then in each other functional from the last one's. That aims at the state which grows out of the ground state, though where the hole pulls an empty level down, electrons can drift into it. HSE06 took one point of that mesh, plus r²SCAN's change from there to the whole mesh. Charges are Bader's, from critic2, and count the hole's own. They're only a rough guide to a shift, since a hole makes its atom's basin swell, and the border between two atoms of one element moves easily. So a species' gain of Bader electrons overstates what the hole draws from the slab, most of all where its atom is bonded to the surface. A bond here is a distance within about 0.4 Å of the sum of two covalent radii.", "scale": "The calculation gives only differences, so each functional is made to match one measured line of each element, which no shift depends on: O 1s at 539.9 eV in H2O gas (as given by Ozaki et al., 2016); N 1s at 405.52 eV in NH3 gas (as given by Jana and Herbert, 2023); Si 2p3/2 at 107.1 eV in SiH4 gas (our estimate from the 107.3 eV that Ozaki et al., 2016 give for Si 2p, which we take for the doublet's centre).", "known_errors": "Our lab check was on bare and ended faces of Si, Ge, diamond and SiC, small organic molecules on Si and Ge, and bare III–V faces. r²SCAN missed 31 measured shifts between two lines of one element in one sample by 0.12 eV on average, or 25% of their mean size (HSE06 by 0.12 eV and PBEsol by 0.14 eV), and by 0.6 at most, and had the right sign in 24 of the 25 of 0.2 eV or more. It missed 6 distances between lines of unlike elements by 0.17 eV on average, or 0.06% (HSE06 by 0.16 eV and PBEsol by 0.24 eV), and by 0.3 at most. In a change of those from one species or surface to another it missed by 0.23 eV, or 25% of the changes' mean size. That met our own marks. On the molecules by which we chose the PAW files, r²SCAN's shifts differed on average from those of all-electron PySCF, whose whole core relaxes, by 0.03 eV for O (2%; 8 molecules; 0.05 eV in the final-state part alone), 0.04 eV for N (1%; 8 molecules; 0.02 eV in the final-state part alone) and 0.18 eV for Si (7%; 6 molecules; 0.11 eV in the final-state part alone). In tests on a few insulators and semiconductors, a line moved by 0.03 eV on average and 0.16 at most with the holes twice as far apart, at the same coverage (21 holes, in PBEsol); by 0.03 eV on average and 0.10 at most with a thicker slab (9 holes, in PBEsol); by 0.01 eV on average and 0.08 at most with a finer k-mesh (15 holes, in PBEsol); by 0.03 eV on average and 0.13 at most with a cutoff of 600 eV and exact projectors (9 holes, in r²SCAN). No shift of a surface species from a free molecule was checked against measurements, and such a one also has the error of the face's vacuum level. The lines are for this coverage, and include the field of the species in the other cells. In three PBEsol tests outside metals, a quarter of the coverage moved a line by 0.14 to 0.37 eV, or 14 to 27% of the species' change to the vacuum level. A line also depends on its structure: bonds 0.02 Å shorter moved one molecule's Hf 4f by 0.22 eV.", "substrate": {"about": "Its own lines are of a hole on one atom near the clean slab's middle, which is only 4 Å under its outermost atoms, moved by their initial-state shifts to the mean of that element's atoms there.", "binding_energy_eV": {"Si 2p3/2": {"r²SCAN": 103.88, "HSE06": 103.96, "PBEsol": 104.03}}, "electronic_permittivity_in_the_slab's_middle_in_r²SCAN": 10.6, "change_of_the_vacuum_level_from_the_clean_face's_in_r²SCAN_eV": 0.1}, "lines": [{"line": "O 1s", "atom": "O1", "which_is": "O, bonded to 2 Si of the surface", "atoms_like_it_with_itself": 1, "bond_lengths_ang": {"surface Si": [1.64, 1.64]}, "height_over_the_clean_face's_outermost_heavy_atom_ang": 0.8, "binding_energy_eV": {"r²SCAN": 535.96, "HSE06": 535.87, "PBEsol": 536.0}, "shifts": [{"from": "free N2O's O bonded to N", "eV": {"r²SCAN": -5.85, "HSE06": -5.81, "PBEsol": -5.82}, "initial-state_part_in_r²SCAN_eV": -2.6, "final-state_part_in_r²SCAN_eV": -3.25}], "in_r²SCAN": {"bader_charge_without_and_with_the_hole_e": [-1.64, -0.96], "species'_gain_of_bader_electrons_with_the_hole": 0.31, "correction_for_the_hole's_images_already_included_eV": 2.29}}, {"line": "N 1s", "atom": "N2", "which_is": "N in N2 (which has no bond to the surface), bonded to N", "atoms_like_it_with_itself": 2, "bond_lengths_ang": {"N": [1.09]}, "height_over_the_clean_face's_outermost_heavy_atom_ang": 3.6, "doubt": "Its energy was slow to settle, probably as electrons drifted into a level that the hole pulls down. So every functional's value may include some or all of that transfer, and a measured line may be split, or lie higher. The hole draws much of an electron from the slab, although its species has no bond to the surface. That state may be weak in a spectrum, whose main line would then lie higher.", "binding_energy_eV": {"r²SCAN": 406.02, "HSE06": 406.42, "PBEsol": 405.92}, "shifts": [{"from": "free N2O's N bonded to N", "eV": {"r²SCAN": -2.5, "HSE06": -2.31, "PBEsol": -2.55}, "initial-state_part_in_r²SCAN_eV": 0.02, "final-state_part_in_r²SCAN_eV": -2.52}], "in_r²SCAN": {"bader_charge_without_and_with_the_hole_e": [null, -0.61], "species'_gain_of_bader_electrons_with_the_hole": 0.62, "correction_for_the_hole's_images_already_included_eV": 2.51}}, {"line": "Si 2p3/2", "atom": "Si3", "which_is": "surface Si bonded to H and 2 Si, and to O of the species", "atoms_like_it_with_itself": 2, "bond_lengths_ang": {"H": [1.49], "Si": [2.31, 2.37], "species O": [1.64]}, "height_over_the_clean_face's_outermost_heavy_atom_ang": 0.2, "binding_energy_eV": {"r²SCAN": 104.92, "HSE06": 104.95, "PBEsol": 104.92}, "shifts": [{"from": "the substrate's own line", "eV": {"r²SCAN": 1.03, "HSE06": 0.99, "PBEsol": 0.89}, "initial-state_part_in_r²SCAN_eV": 0.36, "final-state_part_in_r²SCAN_eV": 0.67}], "in_r²SCAN": {"bader_charge_without_and_with_the_hole_e": [1.47, 0.46], "correction_for_the_hole's_images_already_included_eV": 2.22}}], "agreement_of_the_functionals": {"shifts_whose_sign_they_agree_on": 3, "shifts_whose_sign_they_disagree_on": 0, "their_mean_span": "0.14 eV, or 4% of the shifts' mean size"}, "clean_face's_top_atoms'_binding_energies_in_r²SCAN_eV": ["Si bonded to H and 3 Si, 0.0 Å deep: 104.13", "Si bonded to 4 Si, 1.9 Å deep: 103.92"], "structure": {"about": "In Å, with z along the outward normal. The atoms with lines are numbered, and the rest of the species and the slab's nearest atoms follow.", "cell_ang": [[11.531, 0.0, 0.0], [0.0, 10.872, 0.0], [0.0, 0.0, 23.0]], "atoms": ["O1 0.00 0.00 0.00", "N2 -0.45 -1.83 2.82", "Si3 -1.27 0.84 -0.61", "N -1.14 -0.98 2.79", "H -1.63 1.86 0.40", "Si 1.26 -0.84 -0.62", "Si -2.99 -0.70 -0.80", "Si -0.97 2.02 -2.65", "H 1.62 -1.88 0.39", "H -3.00 -1.55 0.42", "Si 2.98 0.69 -0.80", "H -0.97 -3.88 0.45", "H 2.98 1.53 0.43", "Si 0.95 -2.03 -2.65", "Si -4.84 0.68 -0.81"]}, "run_times": ["the ground state of a slab in VASP, in PBEsol and then r²SCAN, with its answer to a field (87 atoms): 396 s on 16 vCPUs (AMD EPYC).", "the ground state of a slab in VASP, in PBEsol and then r²SCAN and then HSE06 (87 atoms): 499 s on 16 vCPUs (AMD EPYC).", "a core hole of a slab in VASP, in PBEsol and then r²SCAN, 3 runs (87 atoms): 240 to 442 s each on 16 vCPUs (AMD EPYC).", "a core hole of a slab in VASP, in PBEsol and then r²SCAN and then HSE06, 3 runs (87 atoms): 315 to 639 s each on 16 vCPUs (AMD EPYC)."]}